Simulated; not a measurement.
{"title": "Electromigration barriers: the Al adatom on Al3Zr(110)", "crystal": {"formula": "Al3Zr", "structure": "L12", "space group": "Pm-3m (221)", "r²SCAN conventional cell's edges in Å, and its angles": [4.086, 4.086, 4.086, 90.0, 90.0, 90.0]}, "face": "An ideal cut, bare and relaxed, with no search for a reconstruction or segregation. It has Al outermost. Of this plane's 2 ideal cuts it's the lowest in r²SCAN, at the exact composition. Those cuts are all between whole layers. A face with only part of its top layer wasn't among them, and can be lower.", "method": "Plane-wave PAW DFT, in a periodic slab of 84 atoms, 8.7 Å thick, with its lowest layers held, about 15 Å of vacuum and a dipole correction, at the perfect crystal's lattice at 0 K, with no spin–orbit coupling or zero-point energy. The learned potential PET-MAD proposed the starting structures, and gives none of the values. Structures and vibrations are r²SCAN's, without spin, with 0.25 eV of Gaussian smearing and k-points about 0.26 Å⁻¹ apart. Energies are single points on an interpolated mesh that is twice as fine, extrapolated from 0.15 eV of smearing to none, each with a search for lower electronic and magnetic states at 0.27 Å⁻¹. PBEsol and RPBE take those structures, scaled to their own volumes of the crystal. The smooth cutoff's middle is 360 eV in r²SCAN and 360 eV in the others. The vibrations of the saddle of hop 3 were run separately, in 2 minutes on an H100, and aren't among its listed runs.", "lab_check": "This method missed its lab check. The main method differed from 11 measured barriers of a metal's own adatom, on faces of Al, Cu, Ir, Rh and W, by 22% on average (9 too high), and gave no value for 1 more. Our limit for passing is 20%. Vacancies, formation energies and compounds' faces are unchecked.", "our_tests": "In r²SCAN, on pure metals, larger slabs moved 47 defects' easiest barriers on average by 5% of their mean size (0.29 eV at most, and 8 by over 10%), their formation energies by 10% (0.22 eV, and 22), and 39 activation energies by 4% (0.28 eV, and 7). Denser k-points moved barriers and activation energies by under 1% on average, and δD's prefactor by up to twofold. Compounds' faces weren't tested so. A search can miss a lower form or route. ", "about": "As this defect travels it carries 1 Al atom with it. A migration barrier is the highest saddle of the lowest route found on which the defect advances without end, over the lowest form that has the same atoms, which needn't lie on that route. How much it carries depends on its number too, so the activation energy adds its formation energy, with atoms taken from or given to the bulk. That is an effective energy at 300 °C, with the chemical potentials that the bulk's single defects set at the exact composition. δD is its number per area in equilibrium, with its vibrations' entropy, times its diffusion coefficient and an atom's volume, on a terrace with no steps or thermal expansion. Neither δD nor the activation energy is given where it forms for under 0.15 eV in this slab, since a face with so cheap a defect wouldn't stay as it was cut. Rates are from classical harmonic transition-state theory, with the forms in equilibrium with each other, and are poor for barriers under about 0.15 eV. All methods use r²SCAN's vibrations of all the free atoms, in which any mode under 0.9 THz counts as that, but for a saddle's unstable one. Diffusion is that of a walk on the listed hops. A hop with no prefactor of its own takes that of r²SCAN's limiting one, and a form with no vibrations of its own takes the entropy of r²SCAN's lowest. The walk's count of parallel paths can be threefold off. The temperatures stand for a working chip, an accelerated test and the hottest step in making its wiring, at zero pressure. The current's force isn't calculated here. Lengths are in Å, volumes in Å³, charges in e and moments in μB. Bader charges are rough, and are left out where the program found their basins unstable.", "search": {"about": "The potential tried the extra atom's hops, alone and in exchange with a neighbour. The defect could have at most two further misplaced atoms or empty sites, within about 5 Å, and no deeper than 1.6 Å. That width left out its displaced neighbours. A second search, from another seed, went on from the first. It sought no saddle over 7 eV. r²SCAN screened the likely hops by single points, and refined the lowest routes by climbing-image elastic bands.", "on the potential": {"forms": 6, "elastic bands": 66}, "in r²SCAN": {"single points": 9, "relaxations": 6, "elastic bands": 6}}, "supercell": [[12.259, 0.0, 0.0], [0.0, 11.5579, 0.0], [0.0, 0.0, 24.0]], "top layers of the clean face, in r²SCAN": {"Al": {"mean Bader charge": -0.16}, "Zr": {"mean Bader charge": 0.84}}, "forms, with energies over each method's lowest": [{"form": 1, "energy, eV": {"r²SCAN": 0.0, "PBEsol": 0.0, "RPBE": 0.0}, "in r²SCAN": {"parts": [{"part": "Al adatom", "height over the top": 1.15, "straight beneath": "Al, 2.7 down", "neighbours": {"Al": "1 at 2.65, 4 at 2.74"}, "Bader charge": -0.09}], "structure": {"elements, in order": "Al30Zr6Al37Zr12", "positions": [[2.0432, 1.4447, 6.5], [2.0432, 4.3342, 6.5], [0.0, 2.8895, 7.9447], [2.0432, 4.3342, 9.3895], [2.0432, 1.4447, 9.3895], [2.0432, 7.2237, 6.5], [2.0432, 10.1132, 6.5], [0.0, 8.6684, 7.9447], [2.0432, 10.1132, 9.3895], [2.0432, 7.2237, 9.3895], [6.1295, 1.4447, 6.5], [6.1295, 4.3342, 6.5], [4.0863, 2.8895, 7.9447], [6.1295, 4.3342, 9.3895], [6.1295, 1.4447, 9.3895], [6.1295, 7.2237, 6.5], [6.1295, 10.1132, 6.5], [4.0863, 8.6684, 7.9447], [6.1295, 10.1132, 9.3895], [6.1295, 7.2237, 9.3895], [10.2158, 1.4447, 6.5], [10.2158, 4.3342, 6.5], [8.1727, 2.8895, 7.9447], [10.2158, 4.3342, 9.3895], [10.2158, 1.4447, 9.3895], [10.2158, 7.2237, 6.5], [10.2158, 10.1132, 6.5], [8.1727, 8.6684, 7.9447], [10.2158, 10.1132, 9.3895], [10.2158, 7.2237, 9.3895], [0.0, 0.0, 7.9447], [0.0, 5.7789, 7.9447], [4.0863, 0.0, 7.9447], [4.0863, 5.7789, 7.9447], [8.1727, 0.0, 7.9447], [8.1727, 5.7789, 7.9447], [0.0, -0.009, 10.8296], [2.0446, 1.4521, 12.3071], [2.0444, 4.3268, 12.3069], [0.0, 2.8893, 13.6562], [2.0465, 4.3067, 15.1614], [2.0471, 1.4727, 15.162], [0.0, 5.7881, 10.8295], [2.0399, 7.2488, 12.3406], [2.0399, 10.088, 12.3406], [0.0, 8.6685, 13.9489], [2.0484, 10.0414, 15.1688], [2.0477, 7.2958, 15.1688], [4.0928, -0.0028, 10.8411], [6.1295, 1.4587, 12.3439], [6.1295, 4.3201, 12.3438], [4.0672, 2.8893, 13.9579], [6.1296, 4.285, 15.1622], [6.1294, 1.494, 15.1625], [4.0929, 5.7817, 10.8411], [6.1295, 7.2512, 12.3429], [6.1295, 10.0855, 12.3429], [4.0889, 8.6684, 13.9463], [6.1295, 10.0631, 15.1591], [6.1296, 7.2737, 15.1593], [8.1661, -0.0028, 10.8411], [10.2144, 1.4521, 12.307], [10.2146, 4.3268, 12.3069], [8.1918, 2.8893, 13.9578], [10.2125, 4.3067, 15.1614], [10.212, 1.4727, 15.1619], [8.1661, 5.7817, 10.8411], [10.2191, 7.2489, 12.3406], [10.2191, 10.088, 12.3406], [8.1701, 8.6684, 13.9463], [10.2107, 10.0414, 15.1688], [10.2113, 7.2958, 15.1688], [0.0, 2.8903, 16.3106], [0.0, 2.8895, 10.8493], [0.0, 0.0058, 13.6904], [0.0, 8.6685, 10.8822], [0.0, 5.7734, 13.6898], [4.0879, 2.8895, 10.8969], [4.0731, 0.0008, 13.6997], [4.0859, 8.6684, 10.8767], [4.0731, 5.7781, 13.6998], [8.1711, 2.8895, 10.8969], [8.1859, 0.0008, 13.6998], [8.1731, 8.6684, 10.8767], [8.186, 5.7781, 13.6998]]}}}, {"form": 2, "energy, eV": {"r²SCAN": 0.41, "PBEsol": 0.33, "RPBE": 0.32}, "in r²SCAN": {"parts": [{"part": "Al adatom", "height over the top": 1.36, "straight beneath": "Zr, 3.0 down", "neighbours": {"Al": "4 at 2.78", "Zr": "1 at 2.98"}}]}}], "hops, with energies likewise": [{"hop": 1, "from form": 1, "to form": 2, "moves": ["Al goes 2.9 Å"], "saddle, eV": {"r²SCAN": 0.44, "PBEsol": 0.36, "RPBE": 0.34}, "r²SCAN Vineyard prefactor from form 1, THz": 9.2}, {"hop": 2, "from form": 2, "to form": 2, "moves": ["Al goes 4.09 Å"], "saddle, eV": {"r²SCAN": 0.87, "PBEsol": 0.9, "RPBE": 0.68}, "r²SCAN Vineyard prefactor from form 1, THz": 2.2}, {"hop": 3, "from form": 1, "to form": 1, "moves": ["Al goes 2.74 Å, from Al's site to off the sites", "Al goes 2.74 Å, from off the sites to Al's site"], "saddle, eV": {"r²SCAN": 0.91, "PBEsol": 0.75, "RPBE": 0.74}, "r²SCAN Vineyard prefactor from form 1, THz": 31.0}], "directions": {"along [001]": {"the hops in one period of r²SCAN's route, each in some orientation and sense": [2], "limiting hop": {"r²SCAN": 2, "PBEsol": 3, "RPBE": 2}, "migration barrier, eV": {"r²SCAN": 0.87, "PBEsol": 0.75, "RPBE": 0.68, "spread": "0.19 eV, or 25% of their mean size"}, "form 1 isn't on this route, whose barrier from its own lowest form is, in eV": {"r²SCAN": 0.46, "PBEsol": 0.57, "RPBE": 0.36}, "activation energy, with its formation, eV": {"r²SCAN": 1.32, "PBEsol": 1.22, "RPBE": 1.1, "spread": "0.22 eV, or 18% of their mean size"}, "rates": {"r²SCAN unstable mode, i THz": 0.8, "r²SCAN Vineyard prefactor from form 1, in the fixed cell, THz": 2.2, "prefactor in a method with another limiting hop or lowest form, from r²SCAN's vibrations of those, as used, THz": {"PBEsol": 31.0}, "log10 of the passages over one such saddle each way, per second, over the number of defects in the lowest form": {"100 °C": {"r²SCAN": 0.6, "PBEsol": 3.4, "RPBE": 3.2, "spread": 2.8}, "300 °C": {"r²SCAN": 4.7, "PBEsol": 6.9, "RPBE": 6.4, "spread": 2.2}, "400 °C": {"r²SCAN": 5.8, "PBEsol": 7.9, "RPBE": 7.2, "spread": 2.1}}}, "log10 of the defect's own diffusion coefficient at 300 °C, in cm²/s": {"r²SCAN": -9.2, "PBEsol": -7.9, "RPBE": -7.7}, "log10 of δD, in cm³/s": {"100 °C": {"r²SCAN": -27.2, "PBEsol": -25.2, "RPBE": -24.2, "spread": 3.0}, "300 °C": {"r²SCAN": -20.8, "PBEsol": -19.5, "RPBE": -18.9, "spread": 1.9}, "400 °C": {"r²SCAN": -19.0, "PBEsol": -17.9, "RPBE": -17.4, "spread": 1.6}}, "limiting saddle, in r²SCAN": {"moving atoms": [{"element": "Al", "off the straight line": 0.64, "neighbours": {"Al": "2 at 2.55"}}], "structure": {"elements, in order": "Al30Zr6Al37Zr12", "positions": [[2.0432, 1.4447, 6.5], [2.0432, 4.3342, 6.5], [0.0, 2.8895, 7.9447], [2.0432, 4.3342, 9.3895], [2.0432, 1.4447, 9.3895], [2.0432, 7.2237, 6.5], [2.0432, 10.1132, 6.5], [0.0, 8.6684, 7.9447], [2.0432, 10.1132, 9.3895], [2.0432, 7.2237, 9.3895], [6.1295, 1.4447, 6.5], [6.1295, 4.3342, 6.5], [4.0863, 2.8895, 7.9447], [6.1295, 4.3342, 9.3895], [6.1295, 1.4447, 9.3895], [6.1295, 7.2237, 6.5], [6.1295, 10.1132, 6.5], [4.0863, 8.6684, 7.9447], [6.1295, 10.1132, 9.3895], [6.1295, 7.2237, 9.3895], [10.2158, 1.4447, 6.5], [10.2158, 4.3342, 6.5], [8.1727, 2.8895, 7.9447], [10.2158, 4.3342, 9.3895], [10.2158, 1.4447, 9.3895], [10.2158, 7.2237, 6.5], [10.2158, 10.1132, 6.5], [8.1727, 8.6684, 7.9447], [10.2158, 10.1132, 9.3895], [10.2158, 7.2237, 9.3895], [0.0, 0.0, 7.9447], [0.0, 5.7789, 7.9447], [4.0863, 0.0, 7.9447], [4.0863, 5.7789, 7.9447], [8.1727, 0.0, 7.9447], [8.1727, 5.7789, 7.9447], [-0.0018, 0.0, 10.8126], [2.0431, 1.4519, 12.2905], [2.0431, 4.3078, 12.3714], [0.0015, 2.8672, 13.9438], [2.0432, 4.0952, 15.2455], [2.0431, 1.4064, 15.0751], [-0.0003, 5.7789, 10.8644], [2.0431, 7.25, 12.3713], [2.0432, 10.106, 12.2906], [0.0014, 8.6906, 13.9437], [2.0431, 10.1514, 15.0751], [2.043, 7.4624, 15.2455], [4.0881, 0.0, 10.8126], [6.1373, 1.4758, 12.3213], [6.1208, 4.3272, 12.3407], [4.0848, 2.8672, 13.9438], [6.1106, 4.2707, 15.1656], [6.1346, 1.4757, 15.14], [4.0866, 5.7789, 10.8644], [6.1207, 7.2305, 12.3406], [6.1372, 10.082, 12.3214], [4.0848, 8.6905, 13.9438], [6.1346, 10.0821, 15.14], [6.1107, 7.2871, 15.1654], [8.1727, 0.0, 10.825], [10.208, 1.4759, 12.3214], [10.2246, 4.3272, 12.3407], [8.1726, 2.8896, 13.9608], [10.2346, 4.2705, 15.1656], [10.2106, 1.4757, 15.14], [8.1726, 5.7789, 10.8468], [10.2245, 7.2306, 12.3406], [10.208, 10.082, 12.3213], [8.1726, 8.6682, 13.9609], [10.2107, 10.0822, 15.1399], [10.2346, 7.2872, 15.1654], [2.0425, 5.7781, 17.1561], [0.0004, 2.8936, 10.8773], [-0.0185, 0.0, 13.6248], [0.0004, 8.6643, 10.8774], [0.0354, 5.7789, 13.7427], [4.0859, 2.8936, 10.8774], [4.1048, -0.0001, 13.6248], [4.0859, 8.6643, 10.8773], [4.0508, 5.7789, 13.7428], [8.1726, 2.8957, 10.8781], [8.1726, 0.0, 13.658], [8.1726, 8.6622, 10.8781], [8.1727, 5.7789, 13.703]]}}}, "across [001]": {"the hops in one period of r²SCAN's route, each in some orientation and sense": [1, 1], "limiting hop": {"r²SCAN": 1, "PBEsol": 1, "RPBE": 1}, "migration barrier, eV": {"r²SCAN": 0.44, "PBEsol": 0.36, "RPBE": 0.34, "spread": "0.10 eV, or 27% of their mean size"}, "activation energy, with its formation, eV": {"r²SCAN": 0.9, "PBEsol": 0.84, "RPBE": 0.76, "spread": "0.14 eV, or 16% of their mean size"}, "rates": {"r²SCAN unstable mode, i THz": 1.8, "r²SCAN Vineyard prefactor from form 1, in the fixed cell, THz": 9.2, "log10 of the passages over one such saddle each way, per second, over the number of defects in the lowest form": {"100 °C": {"r²SCAN": 7.0, "PBEsol": 8.0, "RPBE": 8.3, "spread": 1.3}, "300 °C": {"r²SCAN": 9.1, "PBEsol": 9.8, "RPBE": 10.0, "spread": 0.9}, "400 °C": {"r²SCAN": 9.6, "PBEsol": 10.2, "RPBE": 10.4, "spread": 0.8}}}, "log10 of the defect's own diffusion coefficient at 300 °C, in cm²/s": {"r²SCAN": -5.7, "PBEsol": -5.0, "RPBE": -4.8}, "log10 of δD, in cm³/s": {"100 °C": {"r²SCAN": -21.5, "PBEsol": -20.5, "RPBE": -19.6, "spread": 1.9}, "300 °C": {"r²SCAN": -17.3, "PBEsol": -16.6, "RPBE": -16.0, "spread": 1.3}, "400 °C": {"r²SCAN": -16.1, "PBEsol": -15.5, "RPBE": -15.0, "spread": 1.1}}, "limiting saddle, in r²SCAN": {"moving atoms": [{"element": "Al", "off the straight line": 0.01, "neighbours": {"Al": "2 at 2.62, 2 at 3.12, 1 at 3.40", "Zr": "1 at 2.96"}, "Bader charge": -0.21}], "structure": {"elements, in order": "Al30Zr6Al37Zr12", "positions": [[2.0432, 1.4447, 6.5], [2.0432, 4.3342, 6.5], [0.0, 2.8895, 7.9447], [2.0432, 4.3342, 9.3895], [2.0432, 1.4447, 9.3895], [2.0432, 7.2237, 6.5], [2.0432, 10.1132, 6.5], [0.0, 8.6684, 7.9447], [2.0432, 10.1132, 9.3895], [2.0432, 7.2237, 9.3895], [6.1295, 1.4447, 6.5], [6.1295, 4.3342, 6.5], [4.0863, 2.8895, 7.9447], [6.1295, 4.3342, 9.3895], [6.1295, 1.4447, 9.3895], [6.1295, 7.2237, 6.5], [6.1295, 10.1132, 6.5], [4.0863, 8.6684, 7.9447], [6.1295, 10.1132, 9.3895], [6.1295, 7.2237, 9.3895], [10.2158, 1.4447, 6.5], [10.2158, 4.3342, 6.5], [8.1727, 2.8895, 7.9447], [10.2158, 4.3342, 9.3895], [10.2158, 1.4447, 9.3895], [10.2158, 7.2237, 6.5], [10.2158, 10.1132, 6.5], [8.1727, 8.6684, 7.9447], [10.2158, 10.1132, 9.3895], [10.2158, 7.2237, 9.3895], [0.0, 0.0, 7.9447], [0.0, 5.7789, 7.9447], [4.0863, 0.0, 7.9447], [4.0863, 5.7789, 7.9447], [8.1727, 0.0, 7.9447], [8.1727, 5.7789, 7.9447], [0.0001, -0.0045, 10.807], [2.0537, 1.4697, 12.348], [2.0441, 4.3271, 12.3186], [0.0001, 2.853, 13.9798], [2.0441, 4.3089, 15.1257], [2.1261, 1.4685, 15.2645], [0.0, 5.7777, 10.8345], [2.0402, 7.2463, 12.3286], [2.0555, 10.088, 12.3295], [0.0, 8.6756, 13.888], [2.0048, 10.1055, 15.2032], [2.024, 7.3047, 15.1602], [4.1042, -0.0007, 10.8385], [6.1295, 1.4646, 12.3283], [6.1295, 4.3181, 12.3401], [4.089, 2.8976, 13.9451], [6.1295, 4.2941, 15.1523], [6.1295, 1.5002, 15.1538], [4.0886, 5.7808, 10.8376], [6.1295, 7.2521, 12.3425], [6.1295, 10.0892, 12.3278], [4.0761, 8.6759, 13.9675], [6.1295, 10.0638, 15.1503], [6.1294, 7.2785, 15.1554], [8.1548, -0.0007, 10.8385], [10.2053, 1.4696, 12.3479], [10.2148, 4.3271, 12.3185], [8.17, 2.8977, 13.945], [10.2148, 4.309, 15.1258], [10.1328, 1.4685, 15.2646], [8.1704, 5.7808, 10.8375], [10.2188, 7.2462, 12.3286], [10.2035, 10.0881, 12.3295], [8.1828, 8.6759, 13.9675], [10.2543, 10.1056, 15.2032], [10.2349, 7.3047, 15.1602], [-0.0001, 0.5664, 16.4922], [0.0, 2.8827, 10.9019], [0.0, -0.0085, 13.586], [0.0, 8.6657, 10.866], [0.0, 5.7718, 13.6788], [4.0877, 2.8928, 10.8859], [4.0807, -0.0003, 13.6933], [4.0894, 8.6653, 10.8763], [4.0792, 5.7883, 13.6864], [8.1713, 2.8928, 10.8859], [8.1783, -0.0002, 13.6933], [8.1696, 8.6653, 10.8763], [8.1798, 5.7882, 13.6863]]}}}}, "for reference, copper's adatom on (111), calculated alike": {"migration barrier, eV": {"r²SCAN": 0.05, "PBEsol": 0.05, "RPBE": 0.05}, "activation energy, with its formation, eV": {"r²SCAN": 0.94, "PBEsol": 0.99, "RPBE": 0.75}}, "run_times": ["r²SCAN relaxation of the crystal, and its stresses in each functional, in the DFT code (4 atoms): 23 s on 16 vCPUs (AMD EPYC).", "r²SCAN relaxation of the clean face in the DFT code (14 atoms): 7 s on 16 vCPUs (AMD EPYC).", "r²SCAN relaxation, 7 runs (84 to 85 atoms): 8 to 19 s each on one H100.", "r²SCAN single point, with a search for lower electronic states, in the DFT code, 6 runs (84 to 85 atoms): 17 to 23 s each on one H100.", "PBEsol single point, with a search for lower electronic states, in the DFT code, 6 runs (84 to 85 atoms): 13 to 25 s each on one H100.", "RPBE single point, with a search for lower electronic states, in the DFT code, 6 runs (84 to 85 atoms): 14 to 26 s each on one H100.", "r²SCAN vibrations in the DFT code (84 atoms): 24 s on one H100.", "search for forms and paths on a learned potential, 2 runs (85 atoms): 433 to 617 s each on 16 vCPUs (AMD EPYC).", "r²SCAN single points on proposed structures in the DFT code, 2 runs (85 atoms): 11 to 13 s each on one H100.", "r²SCAN climbing-image elastic band in the DFT code, 6 runs (85 atoms): 18 to 30 s each on one H100.", "r²SCAN vibrations, for some of the atoms, in the DFT code, 7 runs (85 atoms): 42 to 67 s each on one H100."]}